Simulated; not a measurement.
{"formula": "YAuO3", "space_group": "P2_1/m", "property": "Bader charges", "method": {"name": "r²SCAN, with Bader's analysis of the density", "program": "our DFT code", "known_error": "In our tests on over 100 crystals, our DFT code's and VASP's mean charges of an element differed by 0.01 e in the median, and by about 0.3 e at most, in perchlorates, where our DFT code's match a calculation with all the electrons."}, "notes": ["Sites are numbered by element in the order of the structure's list, and are given only where an element's atoms differ by 0.05 e or more.", "A Bader charge is not an oxidation state: in a salt it's usually smaller, and in an alloy it also counts how the atoms share the space.", "Our own script averages the atoms' charges, and gives any maximum of the density on a bond between two like atoms of a non-metal or metalloid to those atoms.", "The values leave out spin–orbit coupling.", "The remaining notes are on the crystal's structure and ground state.", "In our tests on compounds of Rh, Ir, Pd, Pt or Au with oxygen or a halogen, the gap in r²SCAN was typically 30 to 50% narrower than HSE06's, which may itself be too wide."], "values": {"mean_charges_e": {"Y": 2.25, "Au": 1.13, "O": -1.13}, "charges_of_unlike_sites_e": {"O1": -0.99, "O2": -1.19}, "mean_basin_volumes_Å3": {"Y": 12.0, "Au": 16.9, "O": 11.7}}, "structure": {"cell": {"a": 3.423, "b": 6.778, "c": 5.52, "beta": 91.15}, "sites": [["Y", "2e", 0.2651, 0.25, 0.506], ["Au", "2a", 0, 0, 0], ["O", "2e", 0.8178, 0.25, 0.1636], ["O", "4f", 0.2441, 0.556, 0.3236]], "relaxed_in": "r²SCAN", "starting_structure": "a calculated one from the Alexandria database"}, "ground_state": {"method": "r²SCAN", "program": "our DFT code", "energy_above_hull_meV_per_atom": 6, "magnetic_order": "none"}, "notes_on_the_results": {"notes": ["The remaining notes are on the crystal's structure and ground state.", "The crystal lies 6 meV per atom above another structure of this formula, one built by analogy with a form of LaAuO₃, in space group Pbcm."]}, "run_times": {"this_property": ["Our DFT code, r²SCAN single point with Bader charges (10 atoms, 280 k-points): 19 s on 4 vCPUs (AMD EPYC)."]}}